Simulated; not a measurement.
{"formula": "Mn2HfWO8", "space_group": "Cmmm", "property": "band gap and magnetic moments under pressure", "method": {"name": "r²SCAN+U (U = 1.7 eV on Mn and 3 eV on W), from cells of slightly less and more volume with the shape and atoms relaxed, at 0 K", "program": "dft", "known_error": "In our tests of r²SCAN on nine mostly stiff crystals without moments, the gap's dE/d ln V was on average 1.0 eV from the measured one and its dE/dP 7 meV per GPa, though a soft crystal's error per GPa can be many times that, and those tests say nothing of a magnet's slopes."}, "notes": ["The slopes leave out spin–orbit coupling, which can change them.", "The remaining notes are on the crystal's structure and ground state.", "In our tests on oxides, the gap in r²SCAN with a U missed measured ones by 0.5 eV on average, and was about as often too wide as too narrow.", "r²SCAN+U can choose the wrong magnetic order, or give one to a crystal that really has none."], "values": {"gap_slope_with_pressure_meV_per_GPa": -49.3, "gap_slope_with_log_volume_eV": 6.91, "least_direct_gap_slope_with_log_volume_eV": 6.91, "log_moment_slope_with_log_volume": 0.27, "hydrostatic_bulk_modulus_GPa": 140}, "structure": {"cell": {"a": 6.509, "b": 7.029, "c": 6.022}, "sites": [["Mn", "4k", 0, 0, 0.2491], ["Hf", "2b", 0.5, 0, 0], ["W", "2c", 0.5, 0, 0.5], ["O", "4g", 0.1848, 0, 0], ["O", "4h", 0.1973, 0, 0.5], ["O", "8n", 0, 0.3162, 0.2687]], "relaxed_in": "r²SCAN+U (U = 1.7 eV on Mn and 3 eV on W)", "starting_structure": "a calculated one from the Alexandria database"}, "ground_state": {"method": "r²SCAN+U", "program": "dft", "energy_above_hull_meV_per_atom": 52, "band_gap_eV": 1.35, "band_gap_with_spin_orbit_eV": 1.34, "magnetic_order": "antiferromagnetic"}, "notes_on_the_results": {"notes": ["With 2% less and more volume (steps of 0.02 in ln V), and the shape and atoms relaxed, in the same magnetic order, the pressure changes by +3.05 and −2.56 GPa, which is a bulk modulus of 140 GPa. Each 1% of volume changes a by 0.23%, b by 0.67% and c by 0.10%.", "The r²SCAN+U gap changes by −142 meV when squeezed and by +134 meV when stretched, so dE/d ln V is 6.91 eV and dE/dP is −49.3 meV per GPa.", "The gap stays direct, so the least direct gap has nearly the same slope.", "The integral of the spin density's size, which is 0.69 μB per atom, changes by −0.56% when squeezed and by +0.53% when stretched, so d ln m/d ln V is 0.27."]}, "run_times": {"this_property": ["r²SCAN+U relaxation in a fixed cell, 7 runs (24 atoms, 144 k-points, spin-polarised): from 38 s (2 steps) to 82 s (5 steps) on 16 vCPUs (AMD EPYC), summing to 6.9 min.", "r²SCAN+U single point with band energies, 3 runs (24 atoms, 144 k-points, spin-polarised): from 35 s to 38 s (both of those: bands at 55 k-points) on 16 vCPUs (AMD EPYC), summing to 1.9 min.", "Together these used 2.3 vCPU-hours."]}}